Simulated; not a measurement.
{"formula": "Hf2ZrCu6", "space_group": "P6/mmm", "property": "pair of antisites", "of": {"defect": "Hf and Zr on each other's sites", "charge": 0}, "method": {"name": "r²SCAN supercell, relaxed in a fixed cell", "program": "dft", "known_error": "It wasn't checked against measurement; in our tests larger cells changed it by up to 0.52 eV, and may change it by more where the two atoms aren't neighbours or leave their sites."}, "notes": ["Two nearby atoms of unlike elements, from among Cu, Hf and Zr, were exchanged in a supercell of 54 atoms that repeats every 9.3 Å, and all atoms were relaxed in the fixed cell.", "The values leave out spin–orbit coupling."], "values": {"energy_to_exchange_two_nearby_atoms_eV": 0.0}, "structure": {"cell": {"a": 7.355, "c": 2.861}, "sites": [["Hf", "2c", "1/3", "2/3", 0], ["Zr", "1a", 0, 0, 0], ["Cu", "6k", 0.3347, 0, 0.5]], "relaxed_in": "r²SCAN", "starting_structure": "a calculated one from the Alexandria database"}, "ground_state": {"method": "r²SCAN", "program": "dft", "energy_above_hull_meV_per_atom": 39, "magnetic_order": "none"}, "notes_on_the_results": {"notes": ["The cheapest pair is Hf–Zr (4.25 Å), whose exchange takes 0.00 eV.", "The mean distance to the atoms that were nearest to each site goes from 2.84 to 2.86 Å with Zr on Hf's site (2 Hf and 12 Cu) and from 2.85 to 2.83 Å with Hf on Zr's site (2 Zr and 12 Cu).", "A learned potential (PET-OMat) gave DFT its first guess, and found no other low minimum by pushing the atoms around this pair, leaving aside any in which it goes back. Further pairs were relaxed only with that potential, which puts Cu–Hf (2.83 Å) and Cu–Zr (2.85 Å) higher, though it can misrank them."]}, "run_times": {"this_property": ["The learned potential PET-OMat, relaxations of a supercell with an antisite pair (54 atoms, 3 defect positions): 18 s on 16 vCPUs (Intel Xeon).", "r²SCAN relaxation in a fixed cell, 2 runs (54 atoms, 3×3×3 k-mesh): 56 s (5 steps) and 2.1 min (4 steps) on 16 vCPUs.", "r²SCAN single point, 4 runs: from 1.9 min (9 atoms, 1,176 k-points) to 6.8 min (54 atoms, 196 k-points) on 16 vCPUs (Intel Xeon), summing to 16 min.", "r²SCAN single point (9 atoms, 162 k-points): 16 s on 4 vCPUs (Intel Xeon).", "Together these used 5.1 vCPU-hours.", "Its runs, timed or not, include those on the perfect crystal."]}}